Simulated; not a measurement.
{"formula": "ScIr3B4", "space_group": "P6_3/m", "property": "pair of antisites", "of": {"defect": "B and Ir on each other's sites", "charge": 0}, "method": {"name": "r²SCAN supercell, relaxed in a fixed cell", "program": "dft", "known_error": "It wasn't checked against measurement; in our tests larger cells changed it by up to 0.52 eV, and may change it by more where the two atoms aren't neighbours or leave their sites."}, "notes": ["Two nearby atoms of unlike elements, from among B, Ir and Sc, were exchanged in a supercell of 96 atoms that repeats every 10.3 Å, and all atoms were relaxed in the fixed cell.", "An element's sites are numbered in the order in which the structure lists them.", "The values leave out spin–orbit coupling."], "structure": {"cell": {"a": 7.58, "c": 3.457}, "sites": [["Sc", "2c", "1/3", "2/3", 0.25], ["Ir", "6h", 0.3295, 0.0766, 0.25], ["B", "2b", 0, 0, 0], ["B", "6h", 0.4516, 0.4014, 0.25]], "relaxed_in": "r²SCAN", "starting_structure": "a measured one from the Crystallography Open Database"}, "values": {"energy_to_exchange_two_nearby_atoms_eV": 3.05}, "ground_state": {"method": "r²SCAN", "program": "dft", "energy_above_hull_meV_per_atom": 0, "magnetic_order": "none"}, "notes_on_the_results": {"notes": ["The cheapest pair that stays exchanged is B1–Ir (2.42 Å), whose exchange takes 3.05 eV.", "The mean distance to the atoms that were nearest to each site goes from 1.73 to 2.09 Å with Ir on B1's site (2 B, which end at 1.97 to 2.21 Å) and from 2.16 to 1.87 Å with B on Ir's site (4 B, which end at 1.70 to 1.98 Å). The distances that shorten by 0.4 Å or more, to under 3.6 Å, are 1 B–B from 2.15 to 1.70 Å, 2 Ir–Ir from 3.44 to 2.96 Å, 1 B–Ir from 3.36 to 2.51 Å, 1 B–Ir from 3.36 to 2.82 Å, 1 B–Ir from 4.16 to 3.32 Å and 1 B–Ir from 4.00 to 3.53 Å. One Ir atom moves by 0.8 Å.", "A learned potential (PET-OMat) gave DFT its first guesses, and found no other low minimum by pushing the atoms around this pair, leaving aside any in which it goes back. Also relaxed: B2–Ir (2.15 Å), 0.64 eV higher; B2–Sc (4.31 Å), 3.97 eV higher. Part of that comparison is only on the relaxation's coarser k-points. B2–Ir (2.18 Å), B2–Sc (2.60 Å) and B2–Sc (2.58 Å) don't count, since on relaxing one of the two atoms goes back to its own site. Further pairs were relaxed only with that potential, which puts Ir–Sc (2.89 Å), Ir–Sc (3.12 Å), B1–Sc (5.09 Å) and B1–Sc (4.46 Å) higher, though it can misrank them."]}, "run_times": {"this_property": ["The learned potential PET-OMat, relaxations of a supercell with an antisite pair, 2 runs (96 atoms): 83 s (9 defect positions) and 2.0 min (1 defect position) on 16 vCPUs (AMD EPYC).", "r²SCAN relaxation in a fixed cell, 10 runs (96 atoms, 3×3×3 k-mesh): from 2.2 min (5 steps) to 7.5 min (19 steps) on 16 vCPUs (AMD EPYC), summing to 44 min.", "r²SCAN single point, 17 runs: from 14 s (16 atoms, 972 k-points) to 7.6 min (96 atoms, 162 k-points) on 16 vCPUs (AMD EPYC), summing to 63 min.", "r²SCAN single point (16 atoms, 162 k-points): 10 s on 4 vCPUs (AMD EPYC).", "Together these used 29 vCPU-hours.", "Its runs, timed or not, include those on the perfect crystal."]}}